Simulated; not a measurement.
{"formula": "CePrO2Te", "space_group": "I4mm", "property": "refractive index and optical absorption", "method": {"name": "r²SCAN by independent particles, moved to HSE06's gap, without excitons, local fields, phonons or spin–orbit coupling", "program": "our DFT code", "known_error": "We have no test on magnets or with 4f electrons held in the core, and in our tests on 54 other crystals with direct gaps over 1.2 eV, it missed the refractive index measured below the gap by 3% on average."}, "notes": ["Spin–orbit coupling, which is left out, splits a partly filled f shell, and may change the gap and this spectrum markedly.", "Spin–orbit coupling, which is left out, may lower the onsets.", "The onsets share the error of HSE06's gap. We have no test on such magnets, and in our tests on 44 magnetic insulators of 3d metals HSE06 missed the measured gap by 0.7 eV on average.", "Coordinates of k are in the reciprocal axes of the conventional cell.", "The remaining notes are on the crystal's structure and ground state.", "Pr is calculated as trivalent, with its 4f electrons held in the core, so their moment and levels are left out. Its PAW file is pslibrary's, regenerated with an added f projector that was set by agreement with VASP.", "Beside the open 4f shell of trivalent Ce, Eu or Yb, the gap in r²SCAN usually opens at the 4f levels, and was 4 to 8 times too narrow in our tests on five oxides.", "The ground state's values with spin–orbit coupling are our DFT code's without it, plus the changes that VASP finds in r²SCAN, since our DFT code can't add it with our PAW files that hold 4f electrons in the core.", "r²SCAN can choose the wrong magnetic order, or give one to a crystal that really has none."], "caution": "Some of these results are doubtful; see the notes after them.", "structure": {"cell": {"a": 4.089, "c": 13.009}, "sites": [["Ce", "2a", 0, 0, 0], ["Pr", "2a", 0, 0, 0.3181], ["O", "4b", 0, 0.5, 0.4115], ["Te", "2a", 0, 0, 0.6623]], "relaxed_in": "r²SCAN", "starting_structure": "a calculated one from the Open Quantum Materials Database"}, "values": {"refractive_index_at_long_wavelengths": 2.3, "electronic_permittivity": 5.27, "refractive_index_at_589_nm": 2.39, "refractive_index_at_589_nm_by_polarisation": {"across c": 2.43, "along c": 2.32}, "birefringence_at_long_wavelengths": 0.11, "birefringence_at_589_nm": 0.121, "abbe_number": null, "onset_of_direct_absorption_at_1_per_μm_eV": 2.87, "onset_above_band_gap_eV": 0.4, "onset_of_direct_absorption_at_10_per_μm_eV": 3.04, "direct_absorption_at_589_nm_per_μm": 0, "efficiency_of_an_ideal_solar_cell_0.5_μm_thick_by_direct_absorption_percent": 5.3}, "ground_state": {"method": "r²SCAN", "program": "our DFT code", "energy_above_hull_meV_per_atom": 0, "magnetic_order_without_the_4f_moments_of_Pr": "ferromagnetic", "kind_of_order_is_decided_in_this_method": false}, "notes_on_the_results": {"notes": ["Every transition is moved up by 2.10 eV, which makes the least direct gap 2.74 eV, as in HSE06. The band gap in HSE06 is 2.47 eV, and without phonons nothing is absorbed between the two.", "The transition across r²SCAN's least direct gap, at the zone-boundary point k = (0, 0, 1), is forbidden or nearly so: its Kane energy 2|p|²/m is under 0.01 eV. The first transition at that point whose mean Kane energy is 1 eV or more lies 1.59 eV higher.", "Some polarisation reaches 1 per μm at 2.81 eV, and at 2.93 eV all of them do, a spread of 0.12 eV. By axis, it is first reached at 2.86 eV across c and 2.90 eV along c.", "Up to 10 eV, the mean ε₂, smoothed by 0.1 eV, has peaks of 1.3 at 3.1 eV, 8.4 at 6.6 eV and 9.1 at 7.9 eV.", "The mean index rises by 0.0916 from 656 to 486 nm, for an Abbe number of 15.2, which doesn't count, since the crystal absorbs at or near those wavelengths.", "Sunlight (AM1.5G) offers 6.5 mA/cm² above the band gap of 2.47 eV, of which a film 500 nm thick on a mirror, with no reflection at its front, absorbs 2.7 by direct transitions. With only the radiative loss of a perfect absorber with that gap, a film's efficiency would be 5.3%. That is as uncertain as the absorption near the edge.", "The shift exceeds the gap that it corrects, so the strength of the absorption near the edge is uncertain. Where that absorption is strong, the index is uncertain too, even at long wavelengths. In a magnet one shift for all transitions is crude, and those within an ion's own shell, which colour many such crystals, are missing. Its magnetic order, with its orbitals, has less symmetry than the given structure, and so adds to any difference between polarisations. Domains, or warmth, would average that part out. If p, d or f levels of Te form a band edge, spin–orbit coupling mixes them, which can brighten a weak or forbidden transition, though not one that parity forbids, and can shrink the spread between polarisations. The 4f electrons of Pr are held in the core, so every transition from or to them is missing, and the real crystal can absorb light below these onsets. r²SCAN misplaces the f levels of Ce, so the transitions from or to them are unreliable.", "The order of its spins splits polarisations that the given structure makes alike, so the spread of the onsets is unsure, and the birefringence may owe something to that order.", "The remaining notes are on the crystal's structure and ground state.", "r²SCAN leaves the 4f electron of trivalent Ce at the Fermi level, which can make an insulator a metal. A partly filled 4f shell has several states in r²SCAN, and a calculation can end in one that is up to 0.1 eV per atom above the lowest. Pr's filled 4f level can really lie above the anions' bands, and narrow the gap greatly.", "The magnetic order is undecided, since an order that lay near or below parallel spins in rougher runs has no final run on this structure.", "A distortion to a lower symmetry strains the crystal by up to 0.4% and shifts atoms by up to 0.03 Å, which is averaged out in the structure that is given.", "The ground state's band edges weren't searched for again with spin–orbit coupling, so its gap with that may be too wide."]}, "run_times": {"this_property": ["Our DFT code, HSE06 single point with band energies (5 atoms, 64 k-points, bands at 6 k-points, spin-polarised): 15 min on 16 vCPUs (AMD EPYC).", "Our DFT code, r²SCAN single point with independent-particle optics, 2 runs (5 atoms, 405 k-points, spin-polarised): 4.0 min (1 k-point for the optics, 25 empty bands) and 12 min (39 empty bands, k·p interpolation between the k-points) on 4 vCPUs (Intel Xeon).", "Together these used 4.9 vCPU-hours."]}}